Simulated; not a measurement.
{"formula": "Ca2HfO4", "space_group": "Pbam", "property": "point defect", "of": {"defect": "N on O's site", "site": ["O", "4g", 0.2278, 0.0444, 0]}, "method": {"name": "HSE06 supercell at one k-point, with the atoms held where r²SCAN left them after a search in PBEsol, and corrected for its size", "program": "VASP 6.6.1, with our DFT code for the band gap and the permittivities, and pydefect 0.10.1 for the correction", "known_error": "Only two deep acceptors' levels were checked, which were 0.06 and 0.13 eV deeper than measured."}, "notes": ["Only the nearest neighbours are listed, so longer bonds may be left out.", "The remaining notes are on the crystal's structure and ground state.", "The gap in r²SCAN is typically 20 to 30% too narrow, by our tests."], "caution": "Some of these results are doubtful; see the notes after them.", "structure": {"cell": {"a": 5.709, "b": 9.847, "c": 3.263}, "sites": [["Ca", "4g", 0.0668, 0.3195, 0], ["Hf", "2b", 0, 0, 0.5], ["O", "4g", 0.2278, 0.0444, 0], ["O", "4h", 0.1378, 0.8065, 0.5]], "relaxed_in": "r²SCAN", "starting_structure": "a calculated one from the Materials Project"}, "values": {"host_band_gap_eV": 5.47, "stable_charges": [3, 2, 0, -1], "further_charges_may_be_stable": true, "transition_levels": [{"charges": "+3/+2", "above_valence_band_eV": 0.5, "below_conduction_band_eV": 4.97}, {"charges": "+2/0", "above_valence_band_eV": 1.19, "below_conduction_band_eV": 4.27}, {"charges": "0/-1", "above_valence_band_eV": 1.99, "below_conduction_band_eV": 3.47}]}, "ground_state": {"method": "r²SCAN", "program": "our DFT code", "energy_above_hull_meV_per_atom": 3, "magnetic_order": "none"}, "notes_on_the_results": {"notes": ["Charges from +3 to −1 were calculated, in a supercell of 84 atoms whose images lie 11.3 Å apart. There, at one mean-value k-point, away from Γ, VASP relaxed 20 defect structures with PBEsol, and then, with r²SCAN, the best at each charge that the defect held. A relaxation stops, often at its first step in the second functional, once it is predicted to gain under 4 meV more in the first or 8 meV in the second, and that gain is counted. One that runs out of steps may have up to 50 meV left. The size correction (after Kumagai and Oba) uses a static permittivity of 12 to 23 by axis. Of two sites it is on the one that is lowest at a charge of −1, by 0.67 eV in PBEsol. Its other charges were started only there, and on another site its levels may differ.", "VASP then ran HSE06 on five of the defect's structures and on the perfect cell, with the atoms held. Those are the states that were stable in r²SCAN or might become so, and the hybrid hasn't tested any other charge. The valence-band top is the perfect cell's highest level, moved by r²SCAN's step from its k-point to the true top, and the gap of 5.5 eV is HSE06's by our DFT code. These values leave out spin–orbit coupling, which hardly changes the ground state's gap.", "As the Fermi level rises through the gap, the defect's charge goes from +3 to +2, then 0, then −1. (+3/+2) lies 0.50 eV above the valence-band top and 4.97 eV below the conduction-band bottom. (+2/0) lies 1.19 eV above the valence-band top and 4.27 eV below the conduction-band bottom. It takes more than one electron at once, but there the charge +1 lies 0.00 eV higher, so near that a negative U isn't shown. (0/−1) lies 1.99 eV above the valence-band top and 3.47 eV below the conduction-band bottom.", "Counting from the valence-band top, the study from r²SCAN's energies, in the same gap, has (+3/+2) at 0.55 eV; (+2/+1) at 0.85 eV; (+1/0) at 1.20 eV; (0/−1) at 2.01 eV.", "At a charge of −1, it has 2 Hf at 2.05 Å and 2 Ca at 2.34 to 2.47 Å, where O had 2 Hf at 2.13 Å and 2 Ca at 2.35 to 2.51 Å. At a charge of 0, with one unpaired electron and 73% of the atoms' spin on one N, it has 2 Hf at 2.19 Å and 2 Ca at 2.40 to 2.52 Å, where O had 2 Hf at 2.13 Å and 2 Ca at 2.35 to 2.51 Å. At a charge of +2, with one unpaired electron and 66% of the atoms' spin on one N, it has 1 O at 1.45 Å and 2 Hf at 2.15 Å, where O had 2 Hf at 2.13 Å and 2 Ca at 2.35 to 2.51 Å (of which 2 Ca are now 2.83 to 3.20 Å away), and lies 0.7 Å off the site. At a charge of +3, it has 1 O at 1.29 Å and 2 Hf at 2.12 Å, where O had 2 Hf at 2.13 Å and 2 Ca at 2.35 to 2.51 Å (of which 2 Ca are now 3.28 to 4.11 Å away), and lies 1.5 Å off the site.", "At a charge of +3, HSE06 leaves a force of 1.4 eV/Å, net of any in the perfect cell, on an atom, so that state might gain up to some tenths of an eV by relaxing.", "In the study in r²SCAN, the last hole at a charge of +3 is bound hardly more deeply, if at all, than one that traps itself in the perfect crystal, which gains 0.45 eV with its self-interaction avoided. So it may belong or pass to the host, and that charge may not be stable. HSE06 often makes so wide a gap too narrow, by a few tenths of an eV or, in the widest, by over 2 eV, so levels may lie further from one edge or both than is given, and one just inside the true gap may be missed.", "The remaining notes are on the crystal's structure and ground state.", "Learned potentials relaxed some other structures of this formula and put them higher, and DFT didn't calculate them, so one may still be lower."]}, "run_times": {"this_property": ["Our DFT code, r²SCAN single point (14 atoms, 60 k-points): 6 s on 4 vCPUs (AMD EPYC).", "Our DFT code, HSE06 single point with band energies (14 atoms, 30 k-points, bands at 2 k-points): 39 s on 16 vCPUs (AMD EPYC).", "Our DFT code, r²SCAN single point with band energies (14 atoms, 135 k-points, bands at 4 k-points): 11 s on 4 vCPUs (AMD EPYC).", "Our DFT code, r²SCAN DFPT Γ-point phonons, permittivity and Born charges with their ground state (14 atoms, 60 k-points, further k-points of its own for the field's response): 1.9 min on 4 vCPUs (Intel Xeon 6975P-C).", "pydefect, finite-size charge corrections, 25 runs: 2 to 4 s each on 4 vCPUs, summing to 62 s.", "Its runs, timed or not, include those on the perfect crystal, and the semilocal search for the defect's structures."]}}